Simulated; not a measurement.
{"material": "amorphous In₁₄Sb₁₀Te₇₆", "nominal_atomic_percent": {"In": 14.0, "Sb": 10.0, "Te": 76.0}, "how_its_cells_were_made": "A learned potential (a NEP) cooled 6 melts of about 100 atoms (starting temperature 1200 K) at 0.7 K/ps, under 0.3 GPa, and another, PET-MAD, annealed them. VASP, in r²SCAN+rVV10 without spin, then relaxed each glass's atoms and volume at 0 K. The melts were cooled under a load, which was chosen to bring six trial glasses near their measured densities. So fast a quench leaves more disorder than a real glass has, and the composition may really crystallise or unmix.", "cell": "Number 1 of 6. One cell's values scatter about the glass's.", "atoms_in_the_cell": {"In": 14, "Sb": 10, "Te": 76}, "structure": {"method": "A learned potential's quench, last relaxed in r²SCAN+rVV10 by our DFT code.", "cubic_cell_side_angstrom": 15.206, "positions_angstrom": {"In": [[4.35, 11.13, 3.25], [0.24, 5.54, 8.48], [3.82, 10.19, 14.32], [7.53, 2.18, 11.42], [12.8, 11.66, 13.41], [10.22, 2.42, 2.23], [13.34, 8.38, 5.41], [15.1, 14.07, 9.89], [7.01, 0.02, 2.56], [12.97, 14.22, 2.77], [11.27, 10.19, 2.55], [12.47, 2.42, 9.82], [0.97, 8.66, 2.61], [6.31, 3.26, 4.27]], "Sb": [[2.45, 5.48, 5.36], [7.78, 12.08, 5.44], [12.05, 7.56, 13.23], [4.89, 4.18, 8.36], [7.04, 3.32, 0.13], [10.17, 14.37, 5.24], [3.43, 11.77, 10.04], [4.13, 0.39, 10.5], [12.61, 10.77, 9.67], [3.96, 4.64, 12.49]], "Te": [[2.43, 14.33, 8.46], [2.73, 12.99, 1.86], [15.02, 6.14, 1.95], [8.86, 0.69, 0.49], [6.75, 9.42, 5.22], [7.85, 8.95, 9.18], [10.94, 4.19, 6.36], [11.96, 6.26, 4.06], [1.8, 4.11, 14.35], [12.47, 13.31, 11.0], [0.41, 1.14, 11.82], [10.12, 11.26, 14.18], [14.08, 9.68, 11.8], [3.83, 2.47, 5.77], [4.48, 12.94, 14.86], [11.5, 6.54, 9.77], [8.51, 4.86, 11.59], [1.06, 9.72, 14.96], [1.11, 8.01, 5.5], [6.65, 9.71, 14.98], [8.89, 11.47, 8.59], [3.54, 0.01, 4.39], [10.28, 14.93, 8.02], [6.98, 13.05, 9.97], [1.99, 4.62, 2.66], [0.8, 1.17, 3.7], [11.94, 1.29, 4.29], [6.69, 11.46, 12.23], [3.42, 11.39, 5.91], [2.39, 14.61, 13.1], [9.85, 2.5, 8.47], [14.14, 10.46, 3.55], [13.78, 0.12, 0.23], [2.33, 2.63, 10.43], [8.75, 8.79, 2.34], [4.96, 6.81, 4.26], [8.37, 4.52, 2.62], [13.6, 7.77, 8.33], [13.1, 4.21, 14.15], [10.49, 5.18, 14.1], [12.16, 12.54, 6.29], [9.36, 0.06, 11.61], [9.48, 7.46, 4.67], [10.7, 12.87, 1.98], [7.38, 7.35, 13.68], [14.37, 4.31, 10.73], [10.83, 10.06, 5.68], [0.85, 1.77, 7.04], [5.51, 9.45, 7.72], [9.91, 9.22, 12.3], [1.08, 1.02, 0.9], [5.29, 13.45, 6.21], [6.28, 1.56, 8.9], [3.82, 8.52, 2.21], [5.08, 2.03, 1.8], [7.58, 0.88, 5.18], [0.11, 13.69, 4.13], [2.3, 7.09, 11.65], [14.8, 12.53, 15.13], [5.29, 5.81, 14.86], [12.79, 8.66, 0.5], [12.89, 3.15, 1.47], [4.53, 9.45, 11.61], [6.13, 5.87, 10.36], [9.62, 6.21, 7.77], [13.6, 0.58, 7.86], [1.64, 9.88, 8.95], [1.4, 12.25, 11.98], [6.63, 5.23, 6.38], [0.81, 6.72, 14.1], [11.61, 1.49, 12.35], [14.9, 4.15, 6.07], [2.89, 6.52, 8.53], [5.35, 1.9, 13.2], [14.86, 11.56, 7.98], [6.94, 12.35, 2.63]]}}, "density": {"method": "The volume that VASP's r²SCAN+rVV10 gave after the learned potential's quench.", "known_error": "It was about 4% under the measured density in 32 chalcogenide glasses and films.", "g_per_cm3": 5.91}, "thermal_conductivity": {"method": "Calculated by the harmonic theory of Allen and Feldman, in r²SCAN+rVV10 without spin, by our plane-wave PAW DFT code. That relaxed the cell's atoms again at its volume, to 0.003 eV/Å, and found its force constants by perturbation theory, at 300 eV and Γ. They were interpolated to 4×4×4 wavevectors. The long-ranged forces of the Born charges are left out in this cell, where the filled and empty levels at that k-point, which may be a defect's, lie within 0.5 eV, and the levels there are smeared by 0.05 eV. A mode's diffusivity sums its couplings to the others by the heat flux, and we gave that sum's delta function a Gaussian's standard deviation of 0.27 meV, which is four spacings of the lower half of the modes. The modes have Bose–Einstein statistics, and the structure is frozen at every temperature. Anharmonicity, the long free paths of sound waves, any electrons' heat and a film's interfaces are left out.", "known_error": "It usually reads low, and it failed its check on changes. For about 35 chalcogenide glasses and films at room temperature, it gave a median of about 0.75 of the measured value, and 0.6 to 1.15 for eight in ten. Most bulk selenides read about 0.7, as did Ge₂Sb₂Te₅, the best-measured film, while one laboratory's films and two Te-rich glasses mostly read high. It followed the changes among bulk Ge–Ga–Se glasses, but among like tellurides it did worse than assuming none. Other temperatures are unchecked, and many such glasses soften or crystallise below 600 K.", "at_300_k_w_per_m_k": 0.144, "along_x_y_and_z_at_300_k_w_per_m_k": [0.141, 0.151, 0.139], "by_temperature_w_per_m_k": {"100 K": 0.135, "150 K": 0.14, "200 K": 0.142, "250 K": 0.143, "300 K": 0.144, "400 K": 0.144, "500 K": 0.144, "600 K": 0.144}}, "run_times": ["r²SCAN+rVV10 relaxation, perturbation theory and Allen–Feldman sums in our DFT code (100 atoms): 3,160 s on 16 vCPUs (AMD EPYC)."]}